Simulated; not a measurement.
{"formula": "Hf5Si4", "space_group": "P6_3/mcm", "property": "electric field gradients and quadrupole couplings", "method": {"name": "r²SCAN", "program": "dft", "known_error": "In our tests on 74 crystals, 83 quadrupole couplings of various elements lay typically 10% from the measured ones, and within 25% four times in five, though small ones can be far off."}, "notes": ["The gradients are for atoms at rest. Vzz is the tensor's principal value of largest size. A coupling is the size of eQVzz/h, for the isotope's tabulated quadrupole moment Q (Stone, IAEA, INDC(NDS)-0833, 2021). A site's number counts its element's sites in the structure's order.", "Spin–orbit coupling is left out, which can move the gradients at and beside Hf. In our tests it moved some heavy elements' by next to nothing, and Bi's in Bi₂Se₃ by over half."], "caution": "Some of these results are doubtful; see the notes after them.", "values": {"sites": {"Hf1": {"Vzz_1e21_V_per_m2": 4.44, "asymmetry": 0.0, "Vzz_axis": "along c (towards a neighbouring Hf)", "isotope": "177Hf", "quadrupole_coupling_size_MHz": 362, "highest_NQR_line_MHz": 77.5}, "Hf2": {"Vzz_1e21_V_per_m2": -5.76, "asymmetry": 0.92, "Vzz_axis": "at right angles to c (towards a neighbouring Si)", "isotope": "177Hf", "quadrupole_coupling_size_MHz": 469, "highest_NQR_line_MHz": 91.5}, "Si1": {"Vzz_1e21_V_per_m2": 4.78, "asymmetry": 0.0}, "Si2": {"Vzz_1e21_V_per_m2": 2.09, "asymmetry": 0.99}}}, "structure": {"cell": {"a": 8.114, "c": 5.555}, "sites": [["Hf", "4d", "1/3", "2/3", 0], ["Hf", "6g", 0.271, 0, 0.25], ["Si", "2b", 0, 0, 0], ["Si", "6g", 0.606, 0, 0.25]], "relaxed_in": "r²SCAN", "starting_structure": "a calculated one from the Open Quantum Materials Database"}, "ground_state": {"method": "r²SCAN", "program": "dft", "energy_above_hull_meV_per_atom": 91, "magnetic_order": "none"}, "notes_on_the_results": {"notes": ["At Hf1, a coarser mesh of k-points changes the gradient by 13%.", "At Si1 and Si2, a coarser mesh of k-points may change the gradient by up to a quarter, or by 0.04 × 10²¹ V/m² where it is small.", "Where the asymmetry is near 1, Vzz's sign and axis say little.", "The remaining notes are on the crystal's structure and ground state.", "Another structure of this formula, one from the Materials Project in space group P4_12_12, lies 85 meV per atom below the crystal."]}, "run_times": {"this_property": ["r²SCAN single point with electric field gradients (18 atoms, 768 k-points): 38 s on 16 vCPUs (Intel Xeon).", "r²SCAN single point with electric field gradients (18 atoms, 324 k-points): 72 s on 4 vCPUs (Intel Xeon).", "Together these used 15 vCPU-minutes."]}}